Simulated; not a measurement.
{"title": "On bare monoclinic HfO₂(-111), PCl₃ hands one Cl to one Hf atom, while the rest of it bonds to an O atom", "sort": "barrier of a ligand's transfer to an oxide", "process": "A model of a step in thermal atomic layer etching. Materials and reagents are varied systematically, so this pair needn't be a known or workable etch.", "equation": "O* + PCl₃ → O–PCl₂* + Cl*", "notation": "A star marks what is bound to the surface. Each gas is the one written molecule, though some would condense or form dimers, as those of Al and Ga do strongly.", "surface": "bare monoclinic HfO₂(-111). The reacting atom is one of the top Hf atoms, chosen for its low coordination. It starts with 6 O as neighbours. Only paths that hand the ligand to that atom were searched.", "series": [{"series": "On oxides, PCl₃ hands one Cl to a metal atom, while the rest of it bonds to an O atom", "what_changes": "the surface", "here": "bare monoclinic HfO₂(-111)"}, {"series": "On bare monoclinic HfO₂(-111), a reagent hands one Cl to one Hf atom, while the rest of it bonds to an O atom", "what_changes": "the reagent", "here": "PCl₃"}], "method": {"slab": "The slab was cut from the bulk crystal, with 3 trilayers, of which the lowest is held. Its back is bare and relaxed. For this record DFT relaxed all but the 36 held atoms of the slab's 108 (Hf₃₆O₇₂), in a periodic cell of 11.87 by 12.09 Å at 114° (1.31 nm²) that is 25 Å high.", "dft": "Plane-wave PAW DFT, with a cutoff of 540 eV (around which the plane waves fade out), the Γ point alone, Gaussian smearing of 0.02 eV and a dipole correction. Each gas is one molecule in a box, at the same cutoff. Structures were converged on r²SCAN+rVV10's own forces, to 0.03 eV/Å unless a doubt says otherwise, by our optimiser, in which a learned potential only chooses the next point. Each energy is then a single point with a search for lower electronic states, magnetic ones included. The values in HSE06-D3(BJ), rev-vdW-DF2, RPBE and ωB97M-V are such single points on r²SCAN+rVV10's structures, and not those methods' own minima or saddles. RPBE has no dispersion term, so can put a state that dispersion binds, as it does a large adsorbed molecule, far too high.", "search": "Paths were searched with the potential PET-MAD (PET-MAD-S 1.6, learned from r²SCAN without spin), with D3(BJ) added. From 24 choices of reacting atoms it relaxed 224 poses with the bonds half made, tried to climb from 35 of them to saddles, and drove the bonds from 20 other starts, and found 5 paths, repeats included. The choices were of these sorts: P goes to a bridging O of the same Hf atom; P goes to a bridging O that isn't bonded to that Hf atom. 3 of the lowest paths were then tried in DFT. The record gives one that runs downhill from the gas if there is one, and otherwise the lowest, preferring those without side reactions. Each saddle has a negative curvature in DFT, and was followed down on both sides. A lower path, or another reaction altogether, may exist. The chosen path began with the reagent's centre already on the anion, so DFT also sought the way there, by drawing that bond apart.", "zero_point_terms": "They are harmonic, from the vibrations of 12 atoms at and around the reacting bonds, with all the others held.", "warnings": "The optimiser's points go through the program's interface for dynamics, which can warn of a trajectory's energy whenever the search jumps to an unrelated structure. A real change of electronic state at a given structure shows against its single point, and is then listed as a doubt."}, "known_errors": ["This sort of step hasn't been checked against measurements on surfaces.", "A search with twice the effort and another seed led DFT to a highest saddle or a product over 0.1 eV lower in 8 of 28 repeated cases (by up to 1.19 eV), and to another sort of outcome in 3. On bare oxides alone, it found a lower one in 4 of 7. A finer k-mesh changed 14 cases' energies by 0.003 eV on average (0.4% of their mean size), and by at most 0.01.", "Molecules and crystals passed our check of the changes between like cases, against measured or tabulated enthalpies, which include the vibrations that these energies lack. r²SCAN+rVV10's mean errors, with their shares of the enthalpies' mean size, were 0.17 eV (5%) for 19 sublimations of halides, 0.10 eV (9%) for 13 gaseous dimers and adducts, 0.31 eV (33%) for 9 gas reactions that each exchange two to four F for Cl (half of it from InF₃ alone) and 0.33 eV (35%) for 4 reactions that form gaseous acetylacetonates. In the first two groups its values mostly lie above the enthalpies. On r²SCAN+rVV10's structures the four shares were 4, 8, 50 and 52% in HSE06-D3(BJ); 11, 10, 39 and 46% in rev-vdW-DF2; 43, 42, 41 and 53% in RPBE; 4, 5, 35 and 24% in ωB97M-V.", "Energies are electronic ones, extrapolated to no smearing, with no zero-point, thermal or entropy terms and no spin–orbit coupling. They hold for this slab and coverage, and the slab's size wasn't varied for this case.", "Products in which the halogen has also taken the site of one of the surface's O weren't sought, so the series leave out the few that turned up. "], "reacting_bonds": {"site_and_mechanism": "P goes to a bridging O of the same Hf atom", "bonds_to_form": ["Cl110–Hf99", "P109–O106"], "bonds_to_break": ["P109–Cl110"], "bonds_free_to_break_or_stay": ["O106–Hf99"]}, "outcome": "One saddle was found on the path.", "values": [{"quantity": "barrier", "definition": "The energy of the saddle less that of the path's start.", "eV": {"r²SCAN+rVV10": 0.05, "HSE06-D3(BJ)": 0.08, "rev-vdW-DF2": 0.04, "RPBE": 0.07, "ωB97M-V": 0.05}, "agreement": "The slab's 4 methods with dispersion span 0.04 eV.", "zero_point_term_to_add_eV": {"r²SCAN+rVV10": -0.01}}, {"quantity": "saddle's energy from the gas", "definition": "The energy of the saddle less that of the reactants apart. It's negative where the saddle lies below the gas's level.", "eV": {"r²SCAN+rVV10": -1.07, "HSE06-D3(BJ)": -1.18, "rev-vdW-DF2": -0.85, "RPBE": 0.4, "ωB97M-V": -1.06}, "agreement": "The slab's 4 methods with dispersion agree on the sign, and span 0.33 eV, or 31% of r²SCAN+rVV10's value. RPBE, without dispersion, has the opposite sign to r²SCAN+rVV10.", "zero_point_term_to_add_eV": {"r²SCAN+rVV10": 0.01}}, {"quantity": "reverse barrier", "definition": "The energy of the saddle less that of the path's end.", "eV": {"r²SCAN+rVV10": 1.83, "HSE06-D3(BJ)": 1.87, "rev-vdW-DF2": 1.6, "RPBE": 1.51, "ωB97M-V": 2.01}, "agreement": "The slab's 4 methods with dispersion span 0.41 eV, or 22% of r²SCAN+rVV10's value.", "zero_point_term_to_add_eV": {"r²SCAN+rVV10": -0.02}}, {"quantity": "largest rise", "definition": "Each method's own largest rise from one state to a later one, between the reactants and the products, among the states that it calculated. In r²SCAN+rVV10 it's from the path's start to the saddle.", "eV": {"r²SCAN+rVV10": 0.05, "HSE06-D3(BJ)": 0.08, "rev-vdW-DF2": 0.04, "RPBE": 0.4, "ωB97M-V": 0.05}, "agreement": "The slab's 4 methods with dispersion span 0.04 eV.", "zero_point_term_to_add_eV": {"r²SCAN+rVV10": -0.01}}, {"quantity": "adsorption energy", "definition": "The energy of the path's start less that of the reactants apart. It's negative where the gas binds. That state is a chemically bound adduct, with P109–O106 formed. Only places near the reacting sites were searched.", "eV": {"r²SCAN+rVV10": -1.12, "HSE06-D3(BJ)": -1.26, "rev-vdW-DF2": -0.9, "RPBE": 0.33, "ωB97M-V": -1.12}, "agreement": "The slab's 4 methods with dispersion agree on the sign, and span 0.36 eV, or 32% of r²SCAN+rVV10's value. RPBE, without dispersion, has the opposite sign to r²SCAN+rVV10.", "zero_point_term_to_add_eV": {"r²SCAN+rVV10": 0.02}}, {"quantity": "reaction energy", "definition": "The energy of the path's end less that of the reactants apart. It's negative where the step releases energy. The product is the minimum in which this path ends, and may not be the lowest.", "eV": {"r²SCAN+rVV10": -2.91, "HSE06-D3(BJ)": -3.05, "rev-vdW-DF2": -2.46, "RPBE": -1.11, "ωB97M-V": -3.08}, "agreement": "The slab's 4 methods with dispersion agree on the sign, and span 0.62 eV, or 21% of r²SCAN+rVV10's value. RPBE, without dispersion, has the same sign as r²SCAN+rVV10.", "zero_point_term_to_add_eV": {"r²SCAN+rVV10": 0.03}}, {"quantity": "reaction energy to the lowest product found", "definition": "The same equation's energy, to the lowest product of a separate search over sites and conformers, which a learned potential proposed and DFT relaxed. No path to that product was calculated. This case's series take this value. Its route or site: P goes to a bridging O of the same Hf atom. In it Hf99 is bonded to O75, O78, O96, O102, O105, O106 and Cl112; O106 is bonded to P109, Hf82 and Hf99; P109 is bonded to O106, Cl112 and Cl110; Cl111 is bonded to Hf89. In that product the ligand is mainly on another metal atom than the reacting one.", "eV": {"r²SCAN+rVV10": -3.03, "HSE06-D3(BJ)": -3.15, "rev-vdW-DF2": -2.56, "RPBE": -1.06, "ωB97M-V": -3.2}, "agreement": "The slab's 4 methods with dispersion agree on the sign, and span 0.64 eV, or 21% of r²SCAN+rVV10's value. RPBE, without dispersion, has the same sign as r²SCAN+rVV10."}], "rate_constants": {"about": "log₁₀ of rates in s⁻¹ over one saddle at one site, by harmonic transition-state theory. Each takes its method's energies, and r²SCAN+rVV10's quantum vibrations of the atoms that the zero-point terms cover, with those under 50 cm⁻¹ raised to that. The spread is that of the methods with dispersion. It isn't the whole error, since tunnelling, other paths, anharmonic motion and the other atoms' entropy are left out. None is given where a barrier is too low for the theory, or from a molecule that the method binds by under 3kT. They haven't been checked against measurements, and aren't rates of growth or etching.", "tables": [{"of": "From the path's start over the saddle. The molecule can desorb instead, so this doesn't rank gases by how readily they react.", "rates": [{"celsius": 150, "log10_per_second": {"r²SCAN+rVV10": 12.0, "HSE06-D3(BJ)": 11.6, "rev-vdW-DF2": 12.0, "RPBE": null, "ωB97M-V": 12.0}, "spread_in_decades": 0.4}, {"celsius": 250, "log10_per_second": {"r²SCAN+rVV10": 12.1, "HSE06-D3(BJ)": 11.8, "rev-vdW-DF2": null, "RPBE": null, "ωB97M-V": 12.1}}, {"celsius": 350, "log10_per_second": {"r²SCAN+rVV10": 12.2, "HSE06-D3(BJ)": 11.9, "rev-vdW-DF2": null, "RPBE": null, "ωB97M-V": 12.2}}]}, {"of": "Backwards from the path's end over the saddle.", "rates": [{"celsius": 150, "log10_per_second": {"r²SCAN+rVV10": -9.1, "HSE06-D3(BJ)": -9.6, "rev-vdW-DF2": -6.4, "RPBE": -5.3, "ωB97M-V": -11.3}, "spread_in_decades": 4.9}, {"celsius": 250, "log10_per_second": {"r²SCAN+rVV10": -5.0, "HSE06-D3(BJ)": -5.3, "rev-vdW-DF2": -2.8, "RPBE": -1.9, "ωB97M-V": -6.7}, "spread_in_decades": 3.9}, {"celsius": 350, "log10_per_second": {"r²SCAN+rVV10": -2.1, "HSE06-D3(BJ)": -2.5, "rev-vdW-DF2": -0.3, "RPBE": 0.5, "ωB97M-V": -3.6}, "spread_in_decades": 3.3}]}]}, "notes": ["The ligand lands beside the reacting atom, on Hf88 and Hf98, and not Hf99.", "The bond P109–O106 is already made at the path's start, so the reagent is chemically bound there. Any barrier on the way into that adduct is unknown."], "states": {"about": "All of these are r²SCAN+rVV10's, unless a key names another method. An atom's number is its place in the cell, and a bonded neighbour is any atom within about 1.3 times the sum of the covalent radii, which at a saddle can be a mere contact. Energies count from the surface before the step, with any arriving gas far away. An imaginary wavenumber is from DFT's curvature along a direction that the optimiser's model gave, so its size is a lower limit. A slab's gap and edges are those of the whole thin slab at its k-points, surface states and underside included, so they aren't the material's own. Where a molecule has no bound empty level, its LUMO is a state of its box. The dipole is the whole cell's, and is positive where its positive end is on top.", "in_order": [{"state": "the surface before the step", "is": "a minimum", "lengths_Å": {"O106–Hf99": 1.97}, "bonded_neighbours_Å": {"Hf99": "O106 1.97, O75 1.99, O96 2.11, O78 2.24, O102 2.26, O105 2.26", "O106": "Hf82 1.97, Hf99 1.97"}, "bader_charges_e": {"Hf99": 2.69, "O106": -1.25}, "gap_eV": {"r²SCAN+rVV10": 4.56, "HSE06-D3(BJ)": 5.67}, "band_edges_from_the_vacuum_eV": {"r²SCAN+rVV10": {"highest_filled": -6.86, "lowest_empty": -2.3}, "HSE06-D3(BJ)": {"highest_filled": -7.54, "lowest_empty": -1.87}}, "dipole_e_Å": 0.0}, {"state": "the arriving gas", "is": "a molecule of PCl₃", "lengths_Å": {"P109–Cl110": 2.06}, "bonded_neighbours_Å": {"P109": "Cl111 2.06, Cl110 2.06, Cl112 2.06", "Cl110": "P109 2.06"}, "bader_charges_e": {"P109": 1.64, "Cl110": -0.55}, "homo_lumo_gap_eV": {"r²SCAN+rVV10": 5.21, "HSE06-D3(BJ)": 6.04}}, {"state": "the path's start", "is": "a minimum", "energy_eV": -1.12, "lengths_Å": {"Cl110–Hf99": 4.03, "P109–O106": 1.7, "P109–Cl110": 2.29, "O106–Hf99": 2.17}, "bonded_neighbours_Å": {"Hf99": "O96 2.05, O75 2.06, O78 2.13, O106 2.17, O105 2.20, O102 2.26, Cl111 2.65", "O106": "P109 1.70, Hf82 2.13, Hf99 2.17", "P109": "O106 1.70, Cl111 2.22, Cl110 2.29, Cl112 2.30", "Cl110": "P109 2.29, Hf88 2.70"}, "bader_charges_e": {"Hf99": 2.71, "O106": -1.45, "P109": 1.62, "Cl110": -0.54, "sum over the atoms from the gas": 0.01}, "gap_eV": {"r²SCAN+rVV10": 2.72, "HSE06-D3(BJ)": 3.6}, "dipole_e_Å": -0.91, "other_bonds_since_the_reactants": "Hf88–Cl110 and Hf99–Cl111 formed"}, {"state": "the saddle", "is": "a saddle", "energy_eV": -1.07, "lengths_Å": {"Cl110–Hf99": 4.07, "P109–O106": 1.64, "P109–Cl110": 2.61, "O106–Hf99": 2.21}, "angles_deg": {"P109–Cl110–Hf99": 55, "O106–Hf99–Cl110": 44, "Cl110–P109–O106": 84, "Hf99–O106–P109": 120}, "imaginary_wavenumber_per_cm": 154, "bonded_neighbours_Å": {"Hf99": "O96 2.04, O75 2.05, O78 2.10, O105 2.19, O106 2.21, O102 2.26, Cl111 2.68", "O106": "P109 1.64, Hf82 2.18, Hf99 2.21", "P109": "O106 1.64, Cl111 2.19, Cl112 2.27, Cl110 2.61", "Cl110": "Hf88 2.56, P109 2.61"}, "bader_charges_e": {"Hf99": 2.71, "O106": -1.47, "P109": 1.65, "Cl110": -0.6, "sum over the atoms from the gas": 0.02}, "gap_eV": {"r²SCAN+rVV10": 2.44, "HSE06-D3(BJ)": 3.33}, "dipole_e_Å": -0.77, "other_bonds_since_the_reactants": "Hf88–Cl110 and Hf99–Cl111 formed"}, {"state": "the path's end", "is": "a minimum", "energy_eV": -2.91, "lengths_Å": {"Cl110–Hf99": 5.44, "P109–O106": 1.57, "P109–Cl110": 5.08, "O106–Hf99": 2.28}, "bonded_neighbours_Å": {"Hf99": "O75 2.03, O78 2.09, O96 2.11, O105 2.14, O102 2.22, O106 2.28, Cl111 2.81", "O106": "P109 1.57, Hf82 2.20, Hf99 2.28", "P109": "O106 1.57, Cl112 2.06, Cl111 2.18", "Cl110": "Hf88 2.56, Hf98 2.98"}, "bader_charges_e": {"Hf99": 2.71, "O106": -1.52, "P109": 1.87, "Cl110": -0.71, "sum over the atoms from the gas": 0.07}, "gap_eV": {"r²SCAN+rVV10": 4.04, "HSE06-D3(BJ)": 5.04}, "dipole_e_Å": -0.11, "other_bonds_since_the_reactants": "Hf88–Cl110, Hf98–Cl110 and Hf99–Cl111 formed"}]}, "structures": {"about": "Positions in Å of the reacting groups and the atoms that hold them, with the vacuum along +z. The minima and saddles are r²SCAN+rVV10's. The slab is periodic in its plane, so two bonded atoms may be printed a cell apart.", "the path's start": "O75 -0.29 2.57 12.35; O78 -3.02 3.55 12.63; Hf82 1.49 1.70 13.22; Hf88 1.99 5.64 13.43; O96 -0.01 5.08 13.59; Hf98 5.07 7.15 13.85; Hf99 -1.30 3.51 13.87; O102 -2.39 1.56 14.20; O105 -2.37 5.39 14.28; O106 0.48 2.68 14.81; P109 0.76 2.92 16.47; Cl110 1.83 4.89 16.02; Cl111 -1.34 3.63 16.52; Cl112 0.85 3.63 18.66", "the saddle": "O75 -0.28 2.56 12.36; O78 -3.01 3.55 12.62; Hf82 1.51 1.70 13.21; Hf88 2.00 5.64 13.46; O96 -0.02 5.07 13.56; Hf98 5.07 7.15 13.85; Hf99 -1.31 3.52 13.86; O102 -2.38 1.56 14.19; O105 -2.37 5.39 14.28; O106 0.48 2.69 14.85; P109 0.64 2.79 16.48; Cl110 1.82 5.05 15.95; Cl111 -1.43 3.53 16.54; Cl112 0.87 3.67 18.55", "the path's end": "O75 -0.24 2.68 12.36; O78 -2.98 3.57 12.60; Hf82 1.55 1.70 13.17; Hf88 2.04 5.71 13.45; O96 0.09 5.14 13.87; Hf98 5.02 7.17 13.93; Hf99 -1.31 3.56 13.85; O102 -2.35 1.64 14.22; O105 -2.36 5.38 14.25; O106 0.47 2.58 14.88; P109 0.41 2.40 16.43; Cl110 2.58 6.93 15.63; Cl111 -1.36 3.64 16.65; Cl112 1.84 3.75 17.08"}, "doubts": ["Some of these results are doubtful; see the notes after them."], "notes_on_the_results": {"doubts": ["The scan of the way into the adduct rose to about the highest given state's energy or above, and the way in from beyond its end wasn't calculated. So a higher saddle further out isn't ruled out."]}, "run_times": ["search for a molecule's low forms with the learned potential OrbMol-v2 (4 atoms): 13 s on 8 vCPUs (Intel Xeon).", "search for the step's paths with the learned potential PET-MAD and D3(BJ) (112 atoms): 3,153 s on 16 vCPUs (Intel Xeon).", "r²SCAN+rVV10 relaxation, with the learned potential PET-MAD choosing the steps, 9 runs (108 to 112 atoms): 37 to 170 s each on 16 vCPUs (AMD EPYC, Intel Xeon).", "r²SCAN+rVV10 single point, with a search for lower electronic states, 12 runs (108 to 112 atoms): 82 to 324 s each on 16 vCPUs (AMD EPYC, Intel Xeon).", "r²SCAN+rVV10 relaxation of a molecule in the DFT code, with the learned potential PET-MAD choosing the steps (4 atoms): 23 s on 8 vCPUs (AMD EPYC).", "r²SCAN+rVV10 single point of a molecule in the DFT code, with a search for lower electronic states (4 atoms): 28 s on 8 vCPUs (AMD EPYC).", "r²SCAN+rVV10 search for saddles and their ends in the DFT code, with the learned potential PET-MAD choosing the steps, 2 runs (112 atoms): 1,376 to 1,461 s each on 16 vCPUs (AMD EPYC).", "search for the lowest product with the learned potential PET-MAD and D3(BJ) (112 atoms): 562 s on 16 vCPUs (AMD EPYC).", "rev-vdW-DF2 single point, with a search for lower electronic states, 2 runs (108 to 112 atoms): 42 to 51 s each on 16 vCPUs (AMD EPYC).", "RPBE single point, with a search for lower electronic states, 2 runs (108 to 112 atoms): 46 to 51 s each on 16 vCPUs (AMD EPYC).", "HSE06-D3(BJ) single point, with a search for lower electronic states (112 atoms): 601 s on 16 vCPUs (Intel Xeon).", "ωB97M-V single point, with a search for lower electronic states (112 atoms): 2,417 s on 16 vCPUs (Intel Xeon).", "rev-vdW-DF2 single point of a molecule in the DFT code, with a search for lower electronic states (4 atoms): 19 s on 8 vCPUs (Intel Xeon).", "RPBE single point of a molecule in the DFT code, with a search for lower electronic states (4 atoms): 11 s on 8 vCPUs (Intel Xeon).", "HSE06-D3(BJ) single point of a molecule in the DFT code, with a search for lower electronic states (4 atoms): 16 s on 8 vCPUs (AMD EPYC).", "ωB97M-V single point of a molecule in the DFT code, with a search for lower electronic states (4 atoms): 55 s on 8 vCPUs (Intel Xeon).", "HSE06-D3(BJ) single point, with a search for lower electronic states (108 atoms): 19 s on one H200.", "ωB97M-V single point, with a search for lower electronic states (108 atoms): 47 s on one H200.", "rev-vdW-DF2 single points on 3 structures in the DFT code, with a search for lower electronic states (112 atoms): 201 s on 16 vCPUs (AMD EPYC).", "RPBE single points on 3 structures in the DFT code, with a search for lower electronic states (112 atoms): 301 s on 16 vCPUs (Intel Xeon).", "HSE06-D3(BJ) single points on 3 structures in the DFT code, with a search for lower electronic states (112 atoms): 1,328 s on 16 vCPUs (AMD EPYC).", "ωB97M-V single points on 3 structures in the DFT code, with a search for lower electronic states (112 atoms): 6,774 s on 16 vCPUs (AMD EPYC).", "r²SCAN+rVV10 force constants by finite differences in the DFT code, 4 runs (108 to 112 atoms): 482 to 2,038 s each on 16 vCPUs (AMD EPYC, Intel Xeon).", "r²SCAN+rVV10 force constants by finite differences in the DFT code (4 atoms): 55 s on 8 vCPUs (AMD EPYC)."]}